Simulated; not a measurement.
{"material": "amorphous LaYO₃ on InGaAs₂", "family": "amorphous insulators on silicon, germanium and other cubic channels", "design": {"channel": "InGaAs2", "host": "La", "guest": "Y", "share": 0.5, "nitrogen": 0}, "what": "band alignment of amorphous LaYO₃ and InGaAs₂(001), as the mean of 10 stacks", "method": "A stack is periodic, with two abrupt interfaces on InGaAs₂(001), and has no native oxide, interlayer, hydrogen or fixed charge. Both of the channel's faces end in Ga and In. The insulator has just enough extra anions to take the electrons of the faces' cut bonds. The channel is an unstrained, ordered cell of eight atoms, and not a random alloy. The insulator was melted and quenched between the faces by the learned potential PET-MAD, with every mass set to 25 u, under restraints that keep the channel whole, its back bonds free of anions, the anions apart and the film unpolarised. Then r²SCAN relaxed it for up to about eight steps at one k-point, with the channel's inner planes held, and lined up the two sides by the potentials at their atoms. The insulator's edges are medians over 6 cells of the glass alone, which PET-MAD quenched and r²SCAN relaxed. They are from PBE0 with 1/ε∞ of exact exchange, in one snapshot of PET-MAD's zero-point and 300 K vibrations. The channel's edges are HSE06's at r²SCAN's lattice, with the valence edge raised as spin–orbit coupling raises r²SCAN's. The code is our DFT code, but for the channel's lattice and spin–orbit shift and the glass's ε∞, which are VASP's. The optical permittivity is from r²SCAN in VASP.", "check_against_measurements": {"summary": "This method failed its check, against internal photoemission from one group on 12 channels and photoemission from seven groups on silicon. Between channels, a change in the insulator's conduction edge over the channel's valence edge was 0.68 eV off (root mean square), where 0.5 was allowed and predicting no change gives 0.70. A change of insulator was 0.69 eV off for electrons, against 0.64, and 0.87 for holes, against 0.92. Without silica, both were about twice as far off as predicting no change. Against internal photoemission, the conduction edges of insulators other than silica lay 0.5 eV too low on silicon, on average, and 0.5 eV too high on germanium. Barriers for holes were 0.7 eV too high on average, and Al₂O₃'s and HfO₂'s on silicon 0.9 to 2.3 eV too high. Nine of the alloy channels weren't compared, SiGe among them. The channel's gap, which the barrier for electrons subtracts, is unchecked, as are the density, the permittivity and the bonds.", "properties": {}}, "caveats": ["The potential feels no long-range field, and it sets where the ions near the interface end up, and so the interface's dipole. Melting eight pairs again in r²SCAN moved their mean barriers by up to 0.7 eV, and the standard errors leave that out.", "A stack has a gap if r²SCAN gives it over 0.3 eV at its one k-point. The others are averaged in, and the mean is unsound if they are the majority.", "By our own rule, a cell is partly crystallised if its cations' strongest Bragg peak is over half a perfect crystal's. Glassy ones have 0.15 to 0.4 of it, and some lie between.", "The hybrid's gaps of these glasses can miss those of real films by about 2 eV either way. Silica's is 9.9 eV against a measured 8.9 (Afanas'ev and Stesmans, 2000)."], "percent_of_stacks_with_a_gap": 100.0, "channel_gap_ev": 0.52, "values": {"electron_barrier_ev": 2.634, "hole_barrier_ev": 2.231, "insulator_gap_ev": 5.386, "density_g_cm3": 5.471, "optical_permittivity": 3.926}, "standard_errors_of_sampling": {"electron_barrier_ev": 0.076, "hole_barrier_ev": 0.07, "insulator_gap_ev": 0.097, "density_g_cm3": 0.032, "optical_permittivity": 0.024}, "standard_deviation_between_stacks_ev": 0.154, "with_the_glass_edges_from": {"r2scan": {"electron_barrier_ev": 2.011, "hole_barrier_ev": 1.211}, "hse06": {"electron_barrier_ev": 2.309, "hole_barrier_ev": 1.901}, "dielectric_dependent_pbe0_at_rest": {"electron_barrier_ev": 2.666, "hole_barrier_ev": 2.332}}, "partly_crystallised_but_counted_with_the_rest": {"stacks": "1 of 10", "cells_of_the_glass": "0 of 6"}, "definitions": "The barrier for holes is the channel's valence edge less the insulator's, and that for electrons is the insulator's conduction edge less the channel's. By our own rule, the glass's valence edge passes over one filled level for every 20 anions, which in oxides usually puts it 0.2 to 0.7 eV under the highest, and with nitrogen can put it further. Its conduction edge passes over up to as many empty levels that are spread over fewer than ten atoms.", "run_times": ["r²SCAN and HSE06 on the channel's crystal in our DFT code (8 atoms): 279 s on 16 vCPUs (AMD EPYC).", "melt, quench and vibrations of the glass with PET-MAD, 6 runs (95 atoms): 1,310 to 1,797 s each on 4 vCPUs (AMD EPYC).", "r²SCAN relaxation of the glass in our DFT code, 6 runs (95 atoms): 314 to 618 s each on 16 vCPUs (AMD EPYC, Intel Xeon).", "levels of the glass in our DFT code, once with HSE06 and twice with dielectric-dependent PBE0, 6 runs (95 atoms): 247 to 301 s each on 16 vCPUs (AMD EPYC).", "melt and quench of the insulator on the channel with PET-MAD, 10 runs (230 atoms): 493 to 1,729 s each on 16 vCPUs (AMD EPYC, Intel Xeon).", "r²SCAN relaxation of the stack in our DFT code, 10 runs (230 atoms): 365 to 614 s each on 16 vCPUs (AMD EPYC, Intel Xeon)."]}